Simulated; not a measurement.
{"step": "SiCl2F2* → SiCl2F* + F*", "face": "CsCl-type RuSi(110)", "about": "Part of a network of reactions for the thermal atomic layer deposition of RuSi on itself. The slab was cut from the crystal at rev-vdW-DF2's lattice (a = 2.931 Å), and is 6.3 Å thick, with its lowest 50% of atoms held and Ru and Si outermost. In rev-vdW-DF2 it had the lowest surface energy of 8 endings of 5 low-index faces that aren't polar, each in its smallest cell, at chemical potentials midway between those of the film's equilibria with its two neighbouring solids. In rev-vdW-DF2's tests of this slab with Cl, CO and an adatom, a finer k-mesh than the energies' moved an energy of adsorption by up to 0.03 eV (1.5%), a wider cell (where the site was the same) by 0.02 eV (1.1%), and more held layers by 0.04 eV (2.2%), where the percentages are of those energies' mean size. The film is taken to be this form of the crystal, though it may grow in another, or be amorphous.", "method": "Plane-wave PAW DFT in our DFT code. rev-vdW-DF2 made the structures and vibrations, from starts that learned potentials proposed, and r²SCAN+rVV10, optB88-vdW and RPBE are single points on those structures. optB88-vdW is close kin to rev-vdW-DF2, so their agreement shows little. RPBE has no dispersion, so it binds large fragments too weakly, to the slab and to each other. A star marks what is adsorbed. Energies are electronic, with no zero-point energy unless they say so. PET-MAD ran with D3 dispersion. The slab is Ru32Si32, with its lowest 32 atoms held, in a cell of 0.97 nm² by 25 Å, with a dipole correction. Its k-mesh is 2×2 shifted for structures and 3×3 for energies, which are extrapolated from a Gaussian smearing of 0.2 eV. Each energy had a search for lower electronic states. rev-vdW-DF2's also tested for a magnet, and the other methods have spin only where it found one. In a bond or a structure the slab's atoms are marked (s) and the layer's (l), and z is from the slab's highest atom under the layer alone. Atoms count as bonded within 1.22 times the sum of their covalent radii plus 0.1 Å, and hollows of different stacking aren't told apart. Wavenumbers are with the slab held still, so by the reduced mass the stretch of a bond to one of its atoms is too low, by up to about half where that atom is much the lighter. The layer is held still too, so the stretch of a heavy atom's bond to one of its light atoms can be several times too low. The layer's copies are spectators, and whatever the equation names is added to them. Every structure has that same count, which stay whole on the slab but are arranged anew, and its energy is taken against the layer alone, as its own search arranged it, which needn't be the lowest way. What is added can squeeze the spectators into the rest of a small cell, which can cost more than on a wide face at this coverage. Only a metal atom that is added, bare or in a complex, may bond to spectators, and not if one of its ligands is their like. Any other bond to one counts as another species, and so as another step. Whether such a layer would form, or last at a process's temperature, isn't tested here. Each reactant and product is at its lowest found, in a cell of its own with the whole layer. But SiCl2F2* was sought by landing the free molecule, so a lower form may lie behind a barrier. A path may pass through such a form, and the values still count from the given one.", "the_layer_alone_in_rev-vdW-DF2": {"copies_by_their_bonds": {"F to 1 Si": 10, "F to 1 Ru and 1 Si": 2}, "it_rebuilds_the_face": "It moves atoms of the slab by up to about 1.7 Å."}, "search": "The learned potential PET-MAD began 18 scans and 40 guesses with the bonds half made, tried tops in 128 further arrangements of the spectators, and refined the lowest. DFT tried 3 of its lowest paths, and a lower one may exist. Moves between sites, of the spectators too, are taken to be faster than the step.", "known_errors": ["Against 15 barriers of small molecules on Ru, Rh, Ir and NiAl, derived from measurements (three are those of functionals that match molecular beams, one of them RPBE), the mean absolute error was 0.41 eV (46% of the mean size) in rev-vdW-DF2, 0.50 (55%) in r²SCAN+rVV10, 0.35 (39%) in optB88-vdW and 0.16 (18%) in RPBE. On average rev-vdW-DF2 put the 7 from the gas 0.56 eV (77%) too low, the 5 splittings on the surface 0.29 eV (31%) too low and the 3 recombinations 0.28 eV (22%) too high. In rev-vdW-DF2, 29 differences between them of over 0.2 eV (0.87 on average) were 58% off, and 86% had the right sign. So rev-vdW-DF2 missed our pass mark (0.2 eV and 25%, with differences under 50% off and 85% right in sign). RPBE met it. Trends between faces are barely tested. No measured case had a halogen, a precursor or a large ligand, or was on Mo or a silicide.", "That check is of clean faces. Among spectators only two values were checked, water's binding among O on Ru and CO's barrier to burning among O on Rh (with 0.44 of a layer, against the measured 0.5), and the mean absolute error was 0.18 eV (20% of the mean size) in rev-vdW-DF2, 0.33 (37%) in r²SCAN+rVV10, 0.18 (21%) in optB88-vdW and 0.27 (30%) in RPBE. These are too few for a pass.", "A lower arrangement may exist. A fragment that is no step's reactant has seldom had such a start.", "Of 161 random states and tops on covered faces, a search twice as long from another seed found one lower by over 0.1 eV for 29 (18%), by 1.12 eV at most, and only a higher one for 25. It found one for 1 of the 2 that had none.", "In 14 random cases with no spin in the narrower cells, VASP's r²SCAN+rVV10 gave the saddles' heights over their two ends within 0.008 eV of this program's on average (1.0% of their mean size), and 0.04 eV at worst."], "outcome": "On the lowest proposed path DFT couldn't converge this step's saddle, so the barrier is only an estimate, which may be too high or too low. The top is no stationary point: DFT relaxed it with its reacting coordinates held where PET-MAD's path was highest, and with springs on any other bond within the adsorbate that was about to part. ", "top_above_the_reactants_eV": {"clean": {"rev-vdW-DF2": 0.83, "r²SCAN+rVV10": 0.96, "optB88-vdW": 0.86, "RPBE": 1.22}}, "top_above_the_free_molecule_eV": {"clean": {"rev-vdW-DF2": 0.5, "r²SCAN+rVV10": 0.54, "optB88-vdW": 0.43, "RPBE": 1.48}}, "top_above_the_products_eV": {"clean": {"rev-vdW-DF2": 1.44, "r²SCAN+rVV10": 1.46, "optB88-vdW": 1.5, "RPBE": 1.53}}, "reaction_energy_eV": {"covered": {"r²SCAN+rVV10": 0.52, "optB88-vdW": 0.75, "RPBE": 1.96, "signs": "agree"}, "clean": {"rev-vdW-DF2": -0.61, "r²SCAN+rVV10": -0.51, "optB88-vdW": -0.64, "RPBE": -0.3}}, "in_rev-vdW-DF2": {"apart": {"SiCl2F2*": "it lies clear of the slab", "F*": "F to 1 Ru and 1 Si", "SiCl2F*": "Si to 1 Ru and 1 Si; Cl to 1 Ru"}, "at_the_top": {"bonds_to_the_slab_Å": {"F1–Si(s)": [1.8], "Si2–Ru(s)": [2.77], "Si2–Si(s)": [2.81], "Cl4–Ru(s)": [2.62]}, "own_bonds_Å": {"F1–Si2": 2.0, "Si2–F3": 1.6, "Si2–Cl4": 2.11, "Si2–Cl5": 2.05}, "bader_charge_e": -0.5, "bader_charges_e": {"F1": -0.88, "Si2": 2.47, "F3": -0.83, "Cl4": -0.6}, "work_function_eV": {"the_layer_alone": 6.89, "with_it": 6.87}, "wavenumbers_cm-1": "16i 83 99 135 139 146 167 229 273 279 321 426 439 544 847", "to_the_nearest_spectators_Å": ["F1–F(l) 2.58", "F3–F(l) 2.65", "Cl4–F(l) 2.73"], "structure_Å": "F1 0.00 0.00 0.64; Si2 1.73 -0.66 1.41; F3 3.24 -0.88 1.88; Cl4 1.02 -2.64 1.16; Cl5 0.99 0.08 3.17; Si(s) 0.19 -0.22 -1.14; Si(s) 2.59 1.60 -0.02; Ru(s) 2.51 -0.44 -1.24; Ru(s) 0.62 -2.67 -1.42; F(l) -2.58 0.12 0.65; F(l) 5.37 -2.45 1.72; F(l) 1.67 -5.17 0.35"}}, "notes": ["In RPBE the reactant lies above the free molecule at this structure, so barriers and rates from that state mean little there."], "doubts": ["Some of these results are doubtful; see the notes after them."], "notes_on_the_results": {"doubts": ["SiCl2F2*, with the layer, moves an atom of the slab by about 2.24 Å, so it doesn't simply lie on the face as that was cut.", "F*, with the layer, moves an atom of the slab by about 2.26 Å, so it doesn't simply lie on the face as that was cut.", "SiCl2F*, with the layer, moves an atom of the slab by about 2.24 Å, so it doesn't simply lie on the face as that was cut.", "In rev-vdW-DF2 2 of 5 starts of SiCl2F* didn't stay as they were. The lowest of those moved an atom of the surface by 2.3 Å, 0.40 eV above the given state.", "The top, with the layer, moves an atom of the slab by about 2.23 Å, so it doesn't simply lie on the face as that was cut.", "The top is taken against the reactant's rearranged layer too."]}, "run_times": ["a search for a fragment's layers with the learned potential PET-MAD (84 atoms): 1,757 s on 16 vCPUs (AMD EPYC).", "anneals by molecular dynamics, and relaxations with a learned potential, and not DFT (76 atoms): 115 s on one shared H100.", "relaxations with a learned potential, and not DFT (76 atoms): 3 s on one shared H100.", "rev-vdW-DF2 relaxation of a slab in our DFT code, 5 runs (76 atoms): 64 to 122 s each on 16 vCPUs (AMD EPYC).", "rev-vdW-DF2 single point on a slab in our DFT code, with a search for lower electronic states, 6 runs (76 to 81 atoms): 20 to 718 s each on 16 vCPUs (AMD EPYC, Intel Xeon).", "a search for a fragment's poses with the learned potential PET-MAD (69 atoms): 282 s on 16 vCPUs (AMD EPYC).", "a search for a step's saddles with the learned potential PET-MAD, 2 runs (69 to 81 atoms): 1,646 to 3,047 s each on 16 vCPUs (AMD EPYC, Intel Xeon).", "a search for a fragment's poses among spectators with the learned potential PET-MAD (81 atoms): 541 s on 16 vCPUs (AMD EPYC).", "rev-vdW-DF2 search for a saddle and its ends in our DFT code, with the learned potential PET-MAD choosing the steps (81 atoms): 1,845 s on 16 vCPUs (AMD EPYC).", "r²SCAN+rVV10 single point on a slab in our DFT code, with a search for lower electronic states, 3 runs (76 to 81 atoms): 123 to 143 s each on 16 vCPUs (AMD EPYC).", "optB88-vdW single point on a slab in our DFT code, with a search for lower electronic states, 3 runs (76 to 81 atoms): 38 to 61 s each on 16 vCPUs (AMD EPYC, Intel Xeon).", "RPBE single point on a slab in our DFT code, with a search for lower electronic states, 3 runs (76 to 81 atoms): 21 to 45 s each on 16 vCPUs (AMD EPYC, Intel Xeon).", "rev-vdW-DF2 force constants of an adsorbate by finite differences in our DFT code (81 atoms): 280 s on 16 vCPUs (AMD EPYC)."]}